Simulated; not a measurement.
{"formula": "SrLa2Te4", "space_group": "Imma", "property": "electric field gradients and quadrupole couplings", "method": {"name": "r²SCAN+rVV10", "program": "dft", "known_error": "In our tests on 74 crystals, 83 quadrupole couplings of various elements lay typically 10% from the measured ones, and within 25% four times in five, though small ones can be far off."}, "notes": ["The gradients are for atoms at rest. Vzz is the tensor's principal value of largest size. A coupling is the size of eQVzz/h, for the isotope's tabulated quadrupole moment Q (Stone, IAEA, INDC(NDS)-0833, 2021). A site's number counts its element's sites in the structure's order.", "Spin–orbit coupling is left out, which can move the gradients at and beside Te. In our tests it moved some heavy elements' by next to nothing, and Bi's in Bi₂Se₃ by over half.", "The remaining notes are on the crystal's structure and ground state.", "The gap in r²SCAN+rVV10 is typically 20 to 30% too narrow, by our tests.", "With spin–orbit coupling a gap in r²SCAN+rVV10 is usually too narrow, so it needn't be nearer the real one than the gap without."], "structure": {"cell": {"a": 9.306, "b": 9.302, "c": 12.926}, "sites": [["Sr", "4a", 0, 0, 0], ["La", "4b", 0, 0, 0.5], ["La", "4c", 0.25, 0.25, 0.25], ["Te", "8h", 0, 0.0096, 0.2541], ["Te", "8i", 0.2434, 0.25, 0.5022]], "relaxed_in": "r²SCAN+rVV10", "starting_structure": "a calculated one from the Alexandria database"}, "values": {"sites": {"Sr": {"Vzz_1e21_V_per_m2": -1.92, "asymmetry": 0.2, "isotope": "87Sr", "quadrupole_coupling_size_MHz": 14.2, "highest_NQR_line_MHz": 2.36}, "La1": {"Vzz_1e21_V_per_m2": -4.87, "asymmetry": 0.21, "Vzz_axis": "towards a neighbouring Te", "isotope": "139La", "quadrupole_coupling_size_MHz": 24.2, "highest_NQR_line_MHz": 5.17}, "La2": {"Vzz_1e21_V_per_m2": 3.05, "asymmetry": 0.74, "Vzz_axis": "towards a neighbouring Te", "isotope": "139La", "quadrupole_coupling_size_MHz": 15.2, "highest_NQR_line_MHz": 3.06}, "Te1": {"Vzz_1e21_V_per_m2": 3.6, "asymmetry": 0.37}, "Te2": {"Vzz_1e21_V_per_m2": -5.7, "asymmetry": 0.14}}}, "ground_state": {"method": "r²SCAN+rVV10", "program": "dft", "energy_above_hull_meV_per_atom": 87, "magnetic_order": "none"}, "notes_on_the_results": {"notes": ["The remaining notes are on the crystal's structure and ground state.", "The crystal lies 87 meV per atom above another structure of this formula, one built by analogy in space group I-42d."]}, "run_times": {"this_property": ["r²SCAN+rVV10 single point with electric field gradients (14 atoms, 72 k-points): 44 s on 4 vCPUs (Intel Xeon)."]}}